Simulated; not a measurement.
{"series": "H as an interstitial at the grain boundaries of IrAl (CsCl type)", "what_changes": "the boundary", "about": "These values are gathered from the members' own records, and the series may have further members that aren't given here. A pair of members is compared in the methods that have both. The methods disagree on it if two put it in opposite orders, each by more than any stated margin, and it's otherwise too close to tell if one is within that margin. Signs are counted likewise. A percentage is null where the mean size is within the margin. Agreement between methods doesn't show that they're right.", "quantities": [{"quantity": "segregation energy, in eV: the guest's lowest form at the boundary less its lowest in the bulk, so negative where it's bound", "methods_and_checks": ["r²SCAN relaxations, from a learned potential's search, with the other methods as single points on those structures, scaled to their own lattices. They're at 0 K, with one guest in a small periodic cell. A guest is kept to its named sort of site, in the bulk too, though it may prefer another. In our tests on 6 cases in conducting compounds, twice the area moved the lowest segregation energy by 0.03 eV on average (3% of the mean size, and at most 0.05 eV), and the change in the work of separation by 0.02 eV on average (2% of the mean size, and at most 0.03 eV). Harder searches on other potentials found a form over 0.05 eV lower, in the bulk or at the boundary, in 1 of 20 random cases, and on the faces in 1 of 20. The wider cells were of NiAl, RuAl and TiN, the searches were in those, ZrN and TaN, and neither had a silicide or an antisite. An added guest in a conducting compound has many forms. Too few measurements could be compared to pass or fail our segregation energies in conducting compounds. Against the only one, a loosely measured free energy in NiAl, r²SCAN bound the guest too strongly, by 438% of the measured size."], "members": [{"member": "Σ3 (112)[1-10] symmetric tilt boundary", "r²SCAN": -1.05, "PBEsol": -0.97, "RPBE": -0.93}, {"member": "Σ5 (310)[001] symmetric tilt boundary", "r²SCAN": -1.62, "PBEsol": -1.53, "RPBE": -1.42}, {"member": "Σ3 (111)[1-10] symmetric tilt boundary", "r²SCAN": -1.62, "PBEsol": -1.52, "RPBE": -1.42}], "agreement": {"margin": 0.05, "all methods": {"on_each_member's_sign": {"agree": 3, "disagree": 0}, "on_each_pair's_order": {"agree": 2, "disagree": 0, "too_close_to_tell": 1}}, "PBEsol against r²SCAN": {"on_each_member's_sign": {"agree": 3, "disagree": 0}, "on_each_pair's_order": {"agree": 2, "disagree": 0, "too_close_to_tell": 1}, "mean_difference": 0.09, "mean_absolute_difference_as_percent_of_the_mean_size": 6.3, "mean_absolute_difference_in_changes_between_members_as_percent_of_their_mean_size": 3.5}, "RPBE against r²SCAN": {"on_each_member's_sign": {"agree": 3, "disagree": 0}, "on_each_pair's_order": {"agree": 2, "disagree": 0, "too_close_to_tell": 1}, "mean_difference": 0.173, "mean_absolute_difference_as_percent_of_the_mean_size": 12.1, "mean_absolute_difference_in_changes_between_members_as_percent_of_their_mean_size": 14.0}}}, {"quantity": "change in the ideal work of separation, in eV for each guest, when the boundary is parted into two free faces, with the guest in its lowest form on or just under either face", "methods_and_checks": ["r²SCAN relaxations, from a learned potential's search, with the other methods as single points on those structures, scaled to their own lattices. They're at 0 K, with one guest in a small periodic cell. A guest is kept to its named sort of site, in the bulk too, though it may prefer another. In our tests on 6 cases in conducting compounds, twice the area moved the lowest segregation energy by 0.03 eV on average (3% of the mean size, and at most 0.05 eV), and the change in the work of separation by 0.02 eV on average (2% of the mean size, and at most 0.03 eV). Harder searches on other potentials found a form over 0.05 eV lower, in the bulk or at the boundary, in 1 of 20 random cases, and on the faces in 1 of 20. The wider cells were of NiAl, RuAl and TiN, the searches were in those, ZrN and TaN, and neither had a silicide or an antisite. An added guest in a conducting compound has many forms. Too few measurements could be compared to pass or fail our changes to cohesion in conducting compounds. r²SCAN had the right sign for 0 of 2 guests that mechanical tests find to strengthen NiAl's boundaries, or for 2 of 2 with the guest left where the cut finds it. No other compound was checked."], "members": [{"member": "Σ3 (112)[1-10] symmetric tilt boundary", "r²SCAN": -1.38, "PBEsol": -1.27, "RPBE": -1.23}, {"member": "Σ5 (310)[001] symmetric tilt boundary", "note": "In a form that counts on the faces, the pushed Al atom lies 4.4 Å from the guest. So they're nearly two separate defects, which may gain more by parting further than was allowed.", "r²SCAN": -1.05, "PBEsol": -0.97, "RPBE": -0.93}, {"member": "Σ3 (111)[1-10] symmetric tilt boundary", "note": "So its faces are metastable, and the value of a guest that disturbs them is unsure by up to about 0.3 eV.", "r²SCAN": -1.04, "PBEsol": -0.92, "RPBE": -0.95}], "agreement": {"margin": 0.05, "all methods": {"on_each_member's_sign": {"agree": 3, "disagree": 0}, "on_each_pair's_order": {"agree": 2, "disagree": 0, "too_close_to_tell": 1}}, "PBEsol against r²SCAN": {"on_each_member's_sign": {"agree": 3, "disagree": 0}, "on_each_pair's_order": {"agree": 2, "disagree": 0, "too_close_to_tell": 1}, "mean_difference": 0.103, "mean_absolute_difference_as_percent_of_the_mean_size": 8.9, "mean_absolute_difference_in_changes_between_members_as_percent_of_their_mean_size": 11.8}, "RPBE against r²SCAN": {"on_each_member's_sign": {"agree": 3, "disagree": 0}, "on_each_pair's_order": {"agree": 2, "disagree": 0, "too_close_to_tell": 1}, "mean_difference": 0.12, "mean_absolute_difference_as_percent_of_the_mean_size": 10.4, "mean_absolute_difference_in_changes_between_members_as_percent_of_their_mean_size": 17.6}}}]}